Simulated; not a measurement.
{"subject": "A step of wet etching: the Al–O bond of Al(OH)₂(H₂O)–OAl(OH)₂(H₂O), attacked in water by OH⁻, with 3 further water molecules", "context": "The cluster is a free molecule that stands for one site of Al₂O₃, with no lattice to hold it. A metal starts with at most four neighbours here, fewer than it has in many solids, and so may react far more easily than its film. Its levels include its uptake of water, which is taken to be fast, so they aren't like for like with a nonmetal's. It can take up only the case's own few waters, which it shares with any second metal, so it may still have too few. The etchant is met in TMAH, KOH and ammonia baths. Clusters and etchants are crossed systematically, so this needn't be a workable etch, and one step's rate isn't a film's etch rate.", "cluster_smiles": "[OH][Al]([OH])(<-[OH2])[O:2][Al:1]([OH])([OH])<-[OH2]", "etchant_smiles": "[OH-:3]", "numbered_atoms": "1 is the centre, 2 leaves it, and 3 or an atom like it attacks. Protons on N, O, S and halogens are free to move, so the names are of the starting forms.", "total_charge": -1, "method": {"search": "A learned potential (OrbMol-v2), with a correction for the solvent that we fitted to DFT, searched at random for the complexes, intermediates and saddles, with protons passing directly or by way of the other molecules. It kept only paths on which the named etchant breaks the named bond, though a water may bind the centre too, and which leave the cluster's other bonds whole. So an attack by another of the molecules, on another bond or on a capping group may be faster. It also left out structures with a further bridge to a metal, which can be much lower. Most of that search ran on a quicker network that we taught to copy the potential, which then refined the lowest. A second search tried more of the waters on each metal, and other ways of sharing them and their protons, at the minima and saddles of the likelier paths, and a third did so again at those that then seemed to decide the barrier. DFT converged those that seemed clearly lower, and ωB97M-V chose among them. B3LYP-D4 binds each of a metal's ligands about 10 kJ/mol more weakly than ωB97M-V. That, and its liking for H₃O⁺, were then allowed for in choosing those forms, the paths and the side wells. All structures are closed shells, so no path by way of radicals, or of the solid's own electrons and holes, was searched.", "structures_and_vibrations": "B3LYP-D4 in PySCF, in a C-PCM continuum of water with SMD's radii (but at least 2 Å for metals), then converged the lowest candidates, followed each saddle downhill to both its ends by relaxations in short steps, and gave the vibrations, by differences of its forces. Its basis is def2-SVP on H to F, and def2-TZVP on heavier atoms without the main groups' f functions, with diffuse functions on N, chalcogens and halogens. Every structure, vibration and energy here is from DFT or beyond. ", "energies": "Final energies are single points by PySCF, in the def2-TZVPD basis with density fitting, in SMD's continuum of water at 25 °C, with SMD18's radii for Br and I and at least 2 Å for each metal. Elements past Kr have def2's scalar-relativistic core potentials, and there is no other relativity, no spin–orbit coupling and no counterpoise correction. The second continuum is C-PCM, with 1.2 times the van der Waals radii (1.32 Å for H, and at least 2.4 Å for metals) and no surface tensions. The values in a vacuum are on the same structures. There most ions with two or more negative charges don't bind their last electrons, which only the basis holds in. CCSD(T) is a composite estimate of its basis limit in a vacuum, with ωB97M-V's solvation energy added: Hartree–Fock in quadruple zeta, MP2's correlation extrapolated from triple and quadruple zeta (both by PySCF), and Psi4's DLPNO-CCSD(T) less its local MP2 in triple zeta, with its normal cut-offs, but for a tight one on pairs and looser ones on triples. The bases are jun-cc-pV(n+d)Z for H, B to F and Al to Cl, cc-pwCVnZ for the d block, and aug-cc-pwCVnZ less its highest diffuse shell for the heavier p block, with core potentials from Cu on. The d block's outer cores and the heavier p block's d shells are correlated, and other cores are frozen. On 14 small reactions of ours, the local approximation was 0.014 eV (0.6% of their mean size) from canonical CCSD(T) on average, and at most 0.04 eV (3%), and bound every complex a little too weakly. ωB97M-V was repeated in def2-QZVPPD, as a check of the basis. Psi4 repeated ωB97M-V as a second code, with PCMSolver's IEF-PCM on the same spheres, in the median of five tilings. It began from PySCF's orbitals in a small basis, and took from PySCF SMD's surface tensions and any core potentials' integrals.", "charges_and_bond_orders": "Charges, Wiberg's bond orders (both in intrinsic atomic orbitals) and frontier levels are ωB97M-V's in SMD. Atoms are numbered by their lines in that point's own structure, and angles are in degrees.", "free_energies": "A free energy adds to each method's energy the zero-point and thermal terms of a rigid rotor and harmonic oscillator, with Grimme's free-rotor entropy for soft modes, at 1 mol/L. Each state is the lowest arrangement that was found for it, with no symmetry number or entropy of conformers, so values are for one bond. Changes of conformer and of hydrogen bonds, the moves of protons away from an intermediate's centre or within the reactants' and products' complexes, and a metal's uptake of water are all taken to be fast.", "barriers_and_rates": "The barrier is the largest rise in free energy along the path, from the separate reactants, their complex, or any intermediate that is reached before that rise's top. B3LYP-D4, with estimated thermal terms, judges which minima off the path are so reached. But where such a minimum seemed deep enough to raise the barrier, and its way in lay within about 30 kJ/mol of that top, ωB97M-V at 25 °C settles it for all methods. Every method's barrier is along the path that is lowest by ωB97M-V, which needn't be its own lowest. Rates are Eyring's, with no tunnelling or recrossing. The continuum is that of pure water at 25 °C at every temperature, which is a rough stand-in for a hot or concentrated bath, and its own entropy is counted in the energy. Bringing molecules together costs a gas's entropy here, so a barrier from the separate reactants probably grows too fast with temperature, by roughly 15 kJ/mol in 100 K, and these rates give no reliable activation energy."}, "known_errors": "These calculations missed their check against measurements, in every method. On 31 measured rates of molecules in water, ωB97M-V's barriers are 13 kJ/mol (17%) off on average, which is over a hundredfold in rate. It orders 49 of 53 clearly different pairs of molecules' rates rightly, but its differences are about as far off as the measured ones are large. Against 19 etch rates of Si, Ge and their compounds, each taken as one site's barrier, it's 27 kJ/mol (30%) off, and orders only 16 of 21 clear pairs rightly, so it doesn't predict selectivities. Its 22 activation energies are 30 kJ/mol (51%) too low on average. No molecule tested an oxidation, fluoride's attack on Si, or any bond of Si or Ge but Si–O, and nothing tested HfO₂, ZrO₂, a low-k film or any III–V compound but AlN. For metals, ωB97M-V's barriers are 15 kJ/mol (29%) too low on average for eight exchanges on dissolved Al and Ga. Against nine etch rates of metals' oxides they are 44 (54%) too low, and order only 8 of 14 clear pairs rightly. Water's own path also runs in such a bath, so a barrier above water's doesn't mean that this etchant slows the step. In our own tests, three new searches in place of the one, with an earlier and less thorough way of following them up, moved 102 barriers by 4 kJ/mol (6%) on average, 13 of them by over 10, and by at most 26. Converging and vibrating the structures again in a triple-zeta basis on every atom moved 21 smaller cases' barriers by 1.2 kJ/mol (1.4%) on average, and by at most 4. The forces leave out the grid's response. Adding it, on a finer grid, moved 34 structures' free energies by 0.3 kJ/mol on average (0.4% of a typical barrier), and by at most 3.", "separate_reactants": {"about": "The zero of every level is the cluster alone at 1 mol/L, and the etchant together with its waters at 1 mol/L, each in the continuum. The cluster's form has OH(Al) and OH(Al)(Al) in place of the named form's O(Al)(Al) and OH₂(Al), since none was found that is clearly lower by ωB97M-V. Its metal has taken up no more water there, so the other levels include any that it then binds.", "cluster": {"centre": "Al6", "centre's_charge": 1.58, "centre's_neighbours": [{"atoms": "Al6–O5", "group": "OH(Al), which leaves", "length_ang": 1.843, "bond_order": 0.41, "charge": -0.9, "hydrogen_bonds_accepted": 0}, {"atoms": "Al6–O7", "group": "OH", "length_ang": 1.738, "bond_order": 0.66, "charge": -0.99, "hydrogen_bonds_accepted": 0, "angle_from_the_leaving_atom": 109}, {"atoms": "Al6–O8", "group": "OH", "length_ang": 1.74, "bond_order": 0.66, "charge": -0.99, "hydrogen_bonds_accepted": 0, "angle_from_the_leaving_atom": 112}, {"atoms": "Al6–O9", "group": "OH", "length_ang": 1.78, "bond_order": 0.53, "charge": -0.9, "hydrogen_bonds_accepted": 1, "angle_from_the_leaving_atom": 97}], "highest_filled_eV": -10.886, "lowest_empty_eV": 0.419}, "etchant_with_its_waters": {"molecules": "OH⁻ + 3 H₂O", "highest_filled_eV": -9.85}}, "mechanism": "hydrolysis, in which the metal's uptake of water isn't counted as a step of its own", "lowest_path_found": [{"point": "the reactants' complex", "molecules": "Al₂H₇O₇⁻ + 4 H₂O", "free_energy_at_25_C_kJ_per_mol": {"ωB97M-V": -61.3, "PBE0-D3(BJ)": -60.1, "r²SCAN-D4": -63.4, "LC-ωPBE-D3(BJ)": -51.6, "CCSD(T)": -60.5, "ωB97M-V in C-PCM": -81.8}, "energy_without_thermal_terms_by_ωB97M-V_kJ_per_mol": -152.5, "centre": "Al6", "centre's_charge": 1.53, "centre's_neighbours": [{"atoms": "Al6–O5", "group": "OH(Al), which leaves", "length_ang": 1.816, "bond_order": 0.44, "charge": -0.93, "hydrogen_bonds_accepted": 0}, {"atoms": "Al6–O7", "group": "OH", "length_ang": 1.769, "bond_order": 0.57, "charge": -0.94, "hydrogen_bonds_accepted": 1, "angle_from_the_leaving_atom": 104}, {"atoms": "Al6–O8", "group": "OH", "length_ang": 1.753, "bond_order": 0.64, "charge": -0.99, "hydrogen_bonds_accepted": 0, "angle_from_the_leaving_atom": 111}, {"atoms": "Al6–O9", "group": "OH", "length_ang": 1.751, "bond_order": 0.64, "charge": -1.01, "hydrogen_bonds_accepted": 0, "angle_from_the_leaving_atom": 105}]}, {"point": "saddle 1", "what": "Between the two ends of its descents, Al6–O5 breaks.", "unstable_mode_per_cm": "103i", "that_mode_mostly_changes": ["O5–Al6"], "free_energy_at_25_C_kJ_per_mol": {"ωB97M-V": -32.4, "PBE0-D3(BJ)": -29.2, "r²SCAN-D4": -36.3, "LC-ωPBE-D3(BJ)": -23.1, "CCSD(T)": -28.3, "ωB97M-V in C-PCM": -54.9}, "energy_without_thermal_terms_by_ωB97M-V_kJ_per_mol": -122.3, "centre": "Al6", "centre's_charge": 1.5, "centre's_neighbours": [{"atoms": "Al6–O5", "group": "OH(Al), which leaves", "length_ang": 2.653, "bond_order": 0.13, "charge": -0.93, "hydrogen_bonds_accepted": 0}, {"atoms": "Al6–O7", "group": "OH", "length_ang": 1.753, "bond_order": 0.64, "charge": -1.0, "hydrogen_bonds_accepted": 0, "angle_from_the_leaving_atom": 76}, {"atoms": "Al6–O8", "group": "OH", "length_ang": 1.787, "bond_order": 0.56, "charge": -0.95, "hydrogen_bonds_accepted": 1, "angle_from_the_leaving_atom": 178}, {"atoms": "Al6–O9", "group": "OH", "length_ang": 1.77, "bond_order": 0.58, "charge": -0.95, "hydrogen_bonds_accepted": 1, "angle_from_the_leaving_atom": 77}, {"atoms": "Al6–O10", "group": "OH₂", "length_ang": 1.845, "bond_order": 0.42, "charge": -0.77, "hydrogen_bonds_accepted": 0, "angle_from_the_leaving_atom": 80}]}, {"point": "the products' complex", "molecules": "AlH₄O₄⁻ + AlH₅O₄ + 3 H₂O", "free_energy_at_25_C_kJ_per_mol": {"ωB97M-V": -47.8, "PBE0-D3(BJ)": -49.0, "r²SCAN-D4": -52.9, "LC-ωPBE-D3(BJ)": -41.0, "CCSD(T)": -46.3, "ωB97M-V in C-PCM": -65.8}, "energy_without_thermal_terms_by_ωB97M-V_kJ_per_mol": -135.0, "centre": "Al6", "centre's_charge": 1.53, "centre's_neighbours": [{"atoms": "Al6–O5", "group": "OH(Al), which leaves", "length_ang": 3.802, "bond_order": 0, "charge": -0.92, "hydrogen_bonds_accepted": 2}, {"atoms": "Al6–O7", "group": "OH", "length_ang": 1.746, "bond_order": 0.65, "charge": -0.99, "hydrogen_bonds_accepted": 0}, {"atoms": "Al6–O8", "group": "OH", "length_ang": 1.748, "bond_order": 0.61, "charge": -0.97, "hydrogen_bonds_accepted": 1}, {"atoms": "Al6–O9", "group": "OH", "length_ang": 1.757, "bond_order": 0.6, "charge": -0.95, "hydrogen_bonds_accepted": 1}, {"atoms": "Al6–O10", "group": "OH₂", "length_ang": 1.847, "bond_order": 0.42, "charge": -0.77, "hydrogen_bonds_accepted": 0}]}], "barrier": {"at_25_C_kJ_per_mol": {"ωB97M-V": 28.9, "PBE0-D3(BJ)": 30.9, "r²SCAN-D4": 27.1, "LC-ωPBE-D3(BJ)": 28.5, "CCSD(T)": 32.1, "ωB97M-V in C-PCM": 26.9}, "range_over_the_methods_kJ_per_mol": 5.2, "that_range_as_percent_of_ωB97M-V's_barrier": 18, "by_ωB97M-V_it_runs": "from the reactants' complex to saddle 1", "its_parts_by_ωB97M-V_kJ_per_mol": {"energy_in_a_vacuum": 16.5, "the_continuum": 13.7, "zero_point_energy": -3.9, "thermal_enthalpy": -2.1, "minus_T_times_entropy": 4.7}, "the_same_rise_by_the_structures'_B3LYP-D4_kJ_per_mol": 34.3, "the_same_rise_in_repeats_kJ_per_mol": {"ωB97M-V/def2-QZVPPD": 29.8, "ωB97M-V by Psi4": 28.8}}, "rates": [{"celsius": 25, "barrier_by_ωB97M-V_kJ_per_mol": 28.9, "log10_of_the_rate_per_second_with_1_mol_per_L_of_etchant": {"ωB97M-V": 7.7, "PBE0-D3(BJ)": 7.4, "r²SCAN-D4": 8.0, "LC-ωPBE-D3(BJ)": 7.8, "CCSD(T)": 7.2, "ωB97M-V in C-PCM": 8.1}}, {"celsius": 80, "barrier_by_ωB97M-V_kJ_per_mol": 29.7, "log10_of_the_rate_per_second_with_1_mol_per_L_of_etchant": {"ωB97M-V": 8.5, "PBE0-D3(BJ)": 8.2, "r²SCAN-D4": 8.7, "LC-ωPBE-D3(BJ)": 8.5, "CCSD(T)": 8.0, "ωB97M-V in C-PCM": 8.8}}], "net_reaction": {"about": "That bond's reaction with the neutral reagent, between separate molecules in the continuum with no explicit water, each at 1 mol/L but for water, which is pure. The form of [OH][Al]([OH])(<-[OH2])[O][Al]([OH])([OH])<-[OH2] that is used has OH(Al) and OH(Al)(Al) in place of the named form's O(Al)(Al) and OH₂(Al), since none was found that is clearly lower by ωB97M-V. Against eight measured equilibria, ωB97M-V's net reactions are 28 kJ/mol (109%) too favourable for the four in which HF replaces a borate's OH, and 6 (47%) off on average for the rest.", "smiles": "O + [OH][Al]([OH])(<-[OH2])[O][Al]([OH])([OH])<-[OH2] >> [OH][Al]([OH])([OH])<-[OH2] + [OH][Al]([OH])([OH])<-[OH2]", "free_energy_at_25_C_kJ_per_mol": {"ωB97M-V": 35.4, "PBE0-D3(BJ)": 43.2, "r²SCAN-D4": 42.8, "LC-ωPBE-D3(BJ)": 40.5, "CCSD(T)": 34.5, "ωB97M-V in C-PCM": 46.8}, "energy_without_thermal_terms_by_ωB97M-V_kJ_per_mol": 63.4}, "starts_in_the_search": 12652, "series": ["M(OH)₂(H₂O)–OM(OH)₂(H₂O), in which what changes is the element M", "Al(OH)₂(H₂O)–OAl(OH)₂(H₂O) with each etchant"], "structures_ang": {"the separate cluster": ["O 0.049 1.513 2.774", "Al 0.644 0.962 1.247", "O 1.900 2.035 0.735", "O 1.195 -0.788 1.272", "O -0.693 0.722 0.037", "Al -0.977 -0.508 -1.306", "O -2.682 -0.808 -1.462", "O -0.432 0.077 -2.851", "O -0.001 -1.826 -0.615", "H -0.659 1.019 3.208", "H 2.317 1.891 -0.125", "H 0.782 -1.362 0.474", "H 2.133 -1.009 1.392", "H -3.151 -1.209 -0.719", "H 0.498 0.324 -2.942", "H -1.387 1.401 0.088", "H 0.463 -2.435 -1.207"], "the reactants' complex": ["O 2.385 -1.642 0.055", "Al 1.578 -0.433 -0.934", "O 0.404 -1.357 -1.868", "O 2.589 0.627 -1.904", "O 0.746 0.753 0.153", "Al -0.043 2.324 -0.307", "O -1.708 1.857 -0.681", "O -0.100 3.427 1.054", "O 0.889 2.910 -1.669", "O -1.554 -2.450 -0.314", "O -0.296 -0.284 2.348", "O 0.449 -2.854 1.597", "O -2.616 -0.123 0.861", "H 3.108 -1.343 0.623", "H -0.015 -0.901 -2.611", "H 2.971 0.273 -2.718", "H 1.204 -2.492 1.068", "H -2.353 2.560 -0.836", "H 0.719 3.877 1.298", "H 0.402 0.367 1.018", "H 1.566 2.270 -1.963", "H -0.879 -2.053 -0.922", "H -0.031 -1.228 2.229", "H -1.214 -0.245 1.992", "H -0.301 -2.840 0.957", "H -2.008 -1.675 0.083", "H -2.352 0.646 0.278", "H -3.539 0.028 1.112"], "saddle 1": ["O 1.173 -0.815 4.239", "Al 0.847 -0.711 2.515", "O 2.250 -0.266 1.511", "O 0.274 -2.304 1.996", "O -0.226 0.608 2.041", "Al -0.415 1.616 -0.406", "O -0.147 3.010 0.622", "O -0.602 2.277 -2.056", "O -1.856 0.594 -0.286", "O 1.126 0.620 -0.604", "O -1.209 -2.067 -0.294", "O 0.649 -1.399 -2.196", "O -0.690 0.318 -3.884", "H 1.402 0.004 4.699", "H 2.944 -0.923 1.363", "H -0.165 -2.858 2.656", "H 1.031 -0.160 -1.244", "H -0.018 2.724 1.539", "H 0.030 2.955 -2.331", "H -1.142 0.568 2.345", "H -2.488 0.724 -1.007", "H 1.632 0.272 0.218", "H -1.495 -1.118 -0.256", "H -0.689 -2.197 0.539", "H 0.128 -0.894 -2.868", "H -0.028 -1.772 -1.576", "H -0.692 1.078 -3.234", "H -1.625 0.116 -4.041"], "the products' complex": ["O 1.680 -0.309 1.036", "Al 0.440 -1.312 1.828", "O 0.015 -2.640 0.741", "O 1.118 -1.835 3.363", "O -1.014 -0.308 1.992", "Al -0.451 1.683 -1.197", "O -0.877 1.994 -2.862", "O -1.712 0.677 -0.524", "O -0.143 3.072 -0.165", "O 1.133 0.733 -1.212", "O -1.299 -1.876 -1.507", "O 0.956 -1.312 -2.866", "O -0.375 2.339 2.498", "H 2.145 0.333 1.590", "H 0.686 -3.317 0.580", "H 0.555 -2.357 3.950", "H 1.393 0.319 -0.298", "H -0.311 2.582 -3.379", "H -1.550 0.357 0.393", "H -1.758 -0.660 2.499", "H 0.639 3.610 -0.349", "H 1.154 -0.016 -1.884", "H -1.537 -0.953 -1.242", "H -0.841 -2.226 -0.698", "H 0.081 -1.587 -2.472", "H 0.756 -1.039 -3.774", "H -0.614 1.389 2.388", "H -0.270 2.656 1.570"]}, "run_times": ["search by a learned potential (OrbMol-v2) plus a model of solvation (28 atoms): 795 s on 32 vCPUs (AMD EPYC).", "convergence of saddles, with the descents to their ends, by B3LYP-D4 in C-PCM water, in PySCF (28 atoms): 634 s on 8 vCPUs (AMD EPYC).", "relaxation of the lowest candidates by B3LYP-D4 in C-PCM water, in PySCF, 4 runs (17 to 28 atoms): 181 to 594 s each on 8 vCPUs (AMD EPYC, Intel Xeon).", "search by a learned potential (OrbMol-v2) plus a model of solvation, 7 runs (11 to 28 atoms): 77 to 1,042 s each on 16 vCPUs (AMD EPYC, Intel Xeon).", "vibrations by B3LYP-D4 in C-PCM water, in PySCF, 3 runs (28 atoms): 651 to 700 s each on 32 vCPUs (AMD EPYC).", "def2-TZVPD single points in PySCF, in four functionals in SMD water, and in ωB97M-V also in C-PCM and a vacuum, 3 runs (28 atoms): 743 to 861 s each on 8 vCPUs (AMD EPYC).", "vibrations by B3LYP-D4 in C-PCM water, in PySCF, 2 runs (17 atoms): 223 to 370 s each on 16 vCPUs (AMD EPYC).", "def2-TZVPD single points in PySCF, in four functionals in SMD water, and in ωB97M-V also in C-PCM and a vacuum, 5 runs (3 to 17 atoms): 18 to 396 s each on 4 vCPUs (AMD EPYC).", "relaxation of the lowest candidates by B3LYP-D4 in C-PCM water, in PySCF, 3 runs (3 to 11 atoms): 17 to 145 s each on 4 vCPUs (AMD EPYC).", "vibrations by B3LYP-D4 in C-PCM water, in PySCF, 3 runs (3 to 11 atoms): 7 to 184 s each on 4 vCPUs (AMD EPYC).", "search by a learned potential (OrbMol-v2) plus a model of solvation, 2 runs (3 to 10 atoms): 10 to 229 s each on 4 vCPUs (AMD EPYC).", "ωB97M-V/def2-QZVPPD single point in SMD water, in PySCF, 3 runs (28 atoms): 342 to 391 s each on 16 vCPUs (AMD EPYC).", "ωB97M-V/def2-QZVPPD single point in SMD water, in PySCF (17 atoms): 152 s on 8 vCPUs (AMD EPYC).", "ωB97M-V/def2-QZVPPD single point in SMD water, in PySCF (11 atoms): 61 s on 4 vCPUs (AMD EPYC)."]}